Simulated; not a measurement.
{"material": "amorphous SiO₂/largely crystalline HfO₂ with an oxide layer of 75% Dy and 25% Cs", "family": "dipole layers between amorphous silica and largely crystalline hafnia", "design": {"dopant": "Dy", "codopant": "Cs", "share": 25}, "added_cations_1e14_per_cm2": {"Cs": 1.81, "Dy": 5.44}, "method": "Learned potentials made this structure. NEP89 quenched the two films, and PET-MAD relaxed them, and then, with every mass set to 25 u, melted the middle of the stack at 5000 K, held it at 3200 K for 4.5 ps, cooled it to 1400 K in 9 ps and then to 100 K, and relaxed it. r²SCAN in our DFT code at 500 eV (PAW, Γ point, dipole correction) then relaxed it for up to 12 steps, towards 0.12 eV/Å. Atoms tagged 0 stayed where the potentials put them, and those tagged 2 moved as one body. The undoped stacks' and crystalline oxides' values were calculated beforehand in our DFT code, with the same PAW files. A threshold shift is the vacuum step of a blank, which is the same stack with a layer of HfO₂, less this stack's. The learned potential is poor for open 4f shells, so it melted Y in place of Dy, and only the DFT relaxation tells the two apart. There Dy is trivalent, with its 4f electrons held in the core, so their levels are left out of the gap.", "check_against_measurements": "This method missed its check: for six elements, differences between mean shifts were 0.32 V off, where 0.25 was allowed and predicting no change gives 0.44. That supports a large change's direction, and not its size. The other quantities are unchecked. No measured shift was compared for Cs. Measured with Dy alone, in other stacks: about −0.25 V from a 1 nm cap, of which an unknown share reached the interface (Van Elshocht et al., Journal of Vacuum Science and Technology B 27, 209, 2009).", "limits": "There is no silicon channel, gate metal or fixed charge, and the layer was put at the interface by hand. The potentials have no explicit long-range electrostatics. PET-MAD's energies favour large dipoles more than r²SCAN's do, so it probably exaggerates differences between layers. The slab's free faces can set its gap. The melt's height is fixed by an assumed volume for each oxide, which the added thickness mostly repeats.", "note": "This is one small glass. Its step scatters from glass to glass by 0.6 to 1.2 V, depending on the layer, so only the mean of many is a prediction. A state's shares are as our DFT code divides it among the atoms, and another division would give other shares.", "caution": "Some of these results are doubtful; see the notes after them.", "zero_of_the_shifts": "The blank only adds HfO₂ to HfO₂, which should shift nothing, yet its vacuum step lies 0.26 ± 0.05 V from that of the stack with no layer, for an unknown cause. So the zero of these shifts is unsure by about that much, and those from the blank were mostly more negative than the measured ones.", "threshold_shift_of_all_cells_V": {"mean": -0.76, "standard_error": 0.079, "cells": 125, "mean_from_the_stack_with_no_layer": -0.489}, "r2SCAN": {"vacuum_step_hafnia_less_silica_eV": -2.207, "slab_gap_eV": 3.547, "highest_filled_state_shares": {"O": 0.96, "Si": 0.03, "Hf": 0.0, "Dy": 0.01, "Cs": 0.0}, "lowest_empty_state_shares": {"O": 0.52, "Si": 0.0, "Hf": 0.41, "Dy": 0.07, "Cs": 0.0}, "threshold_shift_V": 0.208, "largest_force_left_eV_per_angstrom": 0.099, "dopants": {"Cs": {"effective_coordination_number": 7.46, "oxygen_bond_angstrom": 3.239, "share_of_its_oxygens_on_Si": 0.67, "share_of_its_oxygens_on_Hf": 0.33}, "Dy": {"effective_coordination_number": 5.28, "oxygen_bond_angstrom": 2.248, "share_of_its_oxygens_on_Si": 0.28, "share_of_its_oxygens_on_Hf": 0.72}}, "Si_O_Si_bridges": 44, "oxygens_on_one_Si": 8, "O_O_bonds": 0}, "HSE06_on_that_structure": {"vacuum_step_hafnia_less_silica_eV": -2.365, "slab_gap_eV": 4.589}, "structure_from_the_learned_potentials": {"cell_angstrom": [10.5, 10.5, 30.0], "elements": "O O O O Si O O Si O O O Si O O Si O O Si O O O O O O O O O O Si O Si O Si O O Si O Si O O O O Si O Si O O Si O O Si Si Si O O Si O O O O O Si Si O Si Si O Si Si Si O O O O O O O O O O O Hf Hf O Hf Hf O O O O O O O O O O O O O Hf O Hf O Hf O O O Hf O O O O Hf O O O O O Hf O Hf O Hf Hf Hf Hf Hf Hf Hf Hf O O O Hf Hf O O Hf O O O Hf O Hf O O O Dy O Cs Dy Cs O O O Dy Dy O Dy O Dy O", "tags": "101111010100111100110011010010011000100010010101010101110000000101001001112111112221212111222121222222121211122211112212112111112122122222221112111111111111111111", "positions_angstrom": [[1.037, 1.83, 10.164], [8.316, 8.392, 5.65], [4.939, 6.477, 12.706], [0.821, 0.31, 12.359], [1.154, 1.775, 11.774], [8.246, 7.483, 12.411], [6.318, 6.711, 5.472], [4.062, 2.08, 11.24], [1.421, 1.264, 5.726], [6.654, 1.328, 10.209], [6.534, 1.057, 6.15], [5.37, 5.598, 6.163], [4.308, 0.46, 10.902], [4.26, 5.701, 10.117], [7.424, 0.139, 14.202], [0.128, 2.801, 12.416], [9.181, 1.003, 5.792], [1.27, 0.757, 9.022], [6.785, 0.554, 12.734], [7.975, 2.865, 12.077], [0.269, 9.429, 5.926], [5.67, 9.144, 5.958], [6.996, 9.114, 14.497], [2.885, 7.492, 8.884], [2.613, 5.385, 7.766], [6.31, 7.157, 10.615], [7.86, 4.992, 8.328], [8.038, 2.604, 7.508], [4.79, 6.899, 11.172], [3.978, 0.631, 5.926], [2.709, 4.539, 6.382], [8.918, 6.308, 10.137], [2.314, 8.284, 10.218], [3.137, 3.019, 6.68], [5.168, 0.045, 8.224], [8.206, 8.943, 8.55], [1.64, 9.767, 9.745], [0.126, 0.5, 6.309], [1.202, 4.577, 5.79], [2.591, 0.856, 8.096], [2.692, 2.305, 12.067], [9.595, 8.329, 7.972], [6.825, 8.054, 6.233], [3.778, 8.204, 11.079], [2.78, 1.459, 6.595], [4.359, 2.441, 9.642], [8.992, 4.563, 5.988], [7.89, 7.38, 10.84], [10.44, 6.802, 5.998], [5.316, 2.624, 12.119], [10.389, 5.257, 6.471], [0.108, 0.056, 13.831], [3.793, 6.082, 8.607], [9.029, 0.364, 13.918], [9.526, 3.809, 10.258], [6.758, 1.848, 11.788], [3.939, 5.173, 5.494], [8.042, 10.459, 7.985], [7.034, 8.044, 7.862], [0.086, 0.824, 7.921], [4.993, 6.322, 7.564], [9.786, 8.22, 6.356], [7.77, 4.099, 6.978], [8.191, 8.838, 10.138], [9.235, 4.966, 9.197], [5.182, 0.958, 9.566], [6.305, 4.276, 6.32], [5.329, 0.082, 6.601], [9.369, 3.708, 11.899], [7.97, 1.132, 6.873], [10.423, 5.112, 8.105], [1.25, 7.58, 11.23], [6.874, 1.169, 15.309], [4.485, 1.746, 18.953], [5.754, 7.056, 24.474], [9.297, 5.294, 18.874], [7.19, 1.397, 18.938], [4.088, 0.651, 16.582], [5.078, 0.081, 20.938], [6.442, 6.237, 18.591], [8.516, 1.805, 22.712], [1.796, 8.802, 24.1], [4.383, 0.053, 23.001], [4.617, 3.717, 20.683], [9.63, 3.555, 23.001], [0.797, 1.83, 20.361], [5.795, 5.3, 22.518], [2.217, 5.219, 18.781], [7.356, 6.876, 20.858], [7.117, 3.686, 20.256], [8.196, 7.051, 24.527], [2.944, 0.053, 24.525], [3.268, 5.303, 22.713], [9.925, 3.589, 16.946], [0.503, 7.055, 24.472], [1.487, 9.883, 17.284], [5.754, 3.552, 24.476], [0.546, 8.801, 22.516], [2.944, 3.552, 24.528], [1.796, 5.302, 24.1], [8.195, 0.052, 24.525], [7.048, 8.802, 24.102], [10.14, 7.145, 20.76], [1.797, 1.8, 24.101], [9.858, 3.387, 20.761], [0.545, 5.303, 22.514], [9.749, 10.481, 20.821], [0.57, 9.043, 20.462], [9.198, 10.455, 16.919], [3.267, 1.804, 22.712], [8.518, 8.802, 22.712], [8.516, 5.304, 22.71], [8.501, 7.181, 19.226], [4.618, 6.972, 20.863], [0.05, 6.446, 15.213], [9.939, 8.752, 18.846], [8.195, 3.554, 24.528], [5.794, 1.795, 22.519], [6.028, 5.465, 20.467], [0.544, 1.794, 22.516], [8.596, 3.373, 18.843], [8.829, 7.18, 17.177], [7.047, 1.801, 24.103], [8.652, 10.46, 18.778], [5.513, 8.726, 20.245], [9.291, 5.413, 16.304], [3.134, 0.113, 18.165], [3.226, 3.572, 18.949], [4.382, 3.554, 23.005], [5.807, 1.968, 20.391], [2.944, 7.052, 24.526], [5.795, 8.8, 22.518], [1.938, 2.05, 18.362], [9.633, 0.054, 22.999], [7.047, 5.302, 24.103], [3.267, 8.803, 22.711], [0.504, 3.555, 24.47], [4.382, 7.055, 23.002], [5.754, 0.054, 24.474], [0.503, 0.053, 24.472], [7.29, 9.003, 19.244], [5.988, 5.333, 16.869], [1.998, 3.333, 20.624], [9.633, 7.053, 22.999], [4.561, 3.949, 17.302], [9.556, 5.055, 12.704], [0.925, 0.994, 14.84], [10.388, 8.618, 16.391], [1.874, 0.008, 20.182], [2.958, 4.786, 14.341], [0.676, 5.164, 20.26], [3.73, 9.787, 13.972], [0.279, 8.967, 14.185], [5.108, 6.515, 15.634], [4.195, 9.075, 18.866], [10.368, 7.077, 12.852], [0.35, 1.587, 16.781], [7.534, 5.464, 15.397], [6.558, 7.063, 14.084], [9.841, 1.672, 18.87], [5.803, 1.9, 16.968], [7.26, 3.71, 17.398]]}, "structure_after_r2SCAN": {"cell_angstrom": [10.5, 10.5, 30.0], "elements": "O O O O Si O O Si O O O Si O O Si O O Si O O O O O O O O O O Si O Si O Si O O Si O Si O O O O Si O Si O O Si O O Si Si Si O O Si O O O O O Si Si O Si Si O Si Si Si O O O O O O O O O O O Hf Hf O Hf Hf O O O O O O O O O O O O O Hf O Hf O Hf O O O Hf O O O O Hf O O O O O Hf O Hf O Hf Hf Hf Hf Hf Hf Hf Hf O O O Hf Hf O O Hf O O O Hf O Hf O O O Dy O Cs Dy Cs O O O Dy Dy O Dy O Dy O", "tags": "101111010100111100110011010010011000100010010101010101110000000101001001112111112221212111222121222222121211122211112212112111112122122222221112111111111111111111", "positions_angstrom": [[1.063, 1.881, 10.111], [8.316, 8.392, 5.65], [4.933, 6.538, 12.705], [1.001, 0.224, 12.17], [1.18, 1.758, 11.714], [8.381, 7.471, 12.39], [6.318, 6.711, 5.472], [4.042, 2.124, 11.199], [1.421, 1.264, 5.726], [6.633, 1.327, 10.184], [6.534, 1.057, 6.15], [5.37, 5.598, 6.163], [4.263, 0.5, 10.868], [4.274, 5.72, 10.12], [7.634, 0.056, 14.026], [0.045, 2.646, 12.38], [9.181, 1.003, 5.792], [1.27, 0.757, 9.022], [6.796, 0.548, 12.69], [7.916, 2.894, 12.053], [0.269, 9.429, 5.926], [5.67, 9.144, 5.958], [7.057, 9.105, 14.416], [2.93, 7.514, 8.826], [2.613, 5.385, 7.766], [6.369, 7.138, 10.672], [7.86, 4.992, 8.328], [8.038, 2.604, 7.508], [4.816, 6.924, 11.154], [3.978, 0.631, 5.926], [2.709, 4.539, 6.382], [8.967, 6.308, 10.138], [2.361, 8.304, 10.147], [3.137, 3.019, 6.68], [5.168, 0.045, 8.224], [8.206, 8.943, 8.55], [1.65, 9.761, 9.705], [0.126, 0.5, 6.309], [1.202, 4.577, 5.79], [2.591, 0.856, 8.096], [2.676, 2.399, 12.015], [9.595, 8.329, 7.972], [6.825, 8.054, 6.233], [3.837, 8.241, 11.003], [2.78, 1.459, 6.595], [4.366, 2.481, 9.611], [8.992, 4.563, 5.988], [7.954, 7.387, 10.838], [10.44, 6.802, 5.998], [5.295, 2.618, 12.112], [10.389, 5.257, 6.471], [0.272, -0.124, 13.606], [3.793, 6.082, 8.607], [9.183, 0.056, 13.505], [9.516, 3.796, 10.248], [6.735, 1.848, 11.754], [3.939, 5.173, 5.494], [8.042, 10.459, 7.985], [7.034, 8.044, 7.862], [0.086, 0.824, 7.921], [4.993, 6.322, 7.564], [9.786, 8.22, 6.356], [7.77, 4.099, 6.978], [8.206, 8.846, 10.14], [9.235, 4.966, 9.197], [5.158, 0.983, 9.539], [6.305, 4.276, 6.32], [5.329, 0.082, 6.601], [9.354, 3.642, 11.877], [7.97, 1.132, 6.873], [10.423, 5.112, 8.105], [1.331, 7.526, 11.128], [7.448, 1.173, 15.161], [5.041, 1.55, 18.774], [6.399, 6.843, 24.258], [9.869, 5.09, 18.802], [7.755, 1.225, 18.662], [4.616, 0.601, 16.348], [5.71, -0.135, 20.713], [6.947, 6.16, 18.432], [9.162, 1.592, 22.496], [2.442, 8.588, 23.885], [5.028, -0.16, 22.785], [5.221, 3.508, 20.5], [10.275, 3.342, 22.785], [1.382, 1.624, 20.132], [6.44, 5.086, 22.302], [2.82, 5.036, 18.608], [8.007, 6.614, 20.68], [7.693, 3.481, 20.001], [8.841, 6.838, 24.311], [3.589, -0.161, 24.309], [3.913, 5.09, 22.497], [10.447, 3.441, 16.723], [1.148, 6.841, 24.257], [2.067, 9.744, 16.994], [6.399, 3.339, 24.26], [1.191, 8.588, 22.3], [3.59, 3.339, 24.313], [2.441, 5.089, 23.885], [8.84, -0.161, 24.309], [7.694, 8.588, 23.886], [10.76, 6.959, 20.556], [2.442, 1.587, 23.885], [10.465, 3.153, 20.549], [1.19, 5.09, 22.298], [10.376, 10.291, 20.609], [1.182, 8.849, 20.244], [9.752, 10.217, 16.7], [3.912, 1.591, 22.496], [9.164, 8.589, 22.496], [9.161, 5.09, 22.495], [9.122, 6.987, 19.055], [5.229, 6.781, 20.658], [0.453, 6.245, 14.939], [10.546, 8.572, 18.622], [8.84, 3.341, 24.312], [6.44, 1.581, 22.303], [6.643, 5.263, 20.259], [1.189, 1.58, 22.301], [9.183, 3.213, 18.587], [9.419, 6.904, 17.005], [7.692, 1.588, 23.887], [9.223, 10.27, 18.551], [6.096, 8.519, 19.982], [9.651, 5.198, 15.964], [3.708, -0.049, 17.91], [3.8, 3.377, 18.788], [5.027, 3.34, 22.789], [6.401, 1.763, 20.169], [3.59, 6.839, 24.31], [6.44, 8.587, 22.302], [2.498, 1.878, 18.158], [10.278, -0.16, 22.784], [7.692, 5.089, 23.887], [3.912, 8.589, 22.495], [1.149, 3.341, 24.254], [5.027, 6.841, 22.786], [6.4, -0.16, 24.258], [1.148, -0.16, 24.257], [7.907, 8.805, 19.072], [6.426, 5.281, 16.714], [2.591, 3.118, 20.441], [10.278, 6.84, 22.783], [5.117, 3.786, 17.151], [9.572, 4.958, 12.729], [1.056, 0.867, 14.592], [10.961, 8.388, 16.208], [2.474, -0.195, 19.915], [3.258, 4.731, 14.372], [1.251, 4.952, 20.062], [3.896, 9.774, 13.752], [0.527, 8.813, 14.011], [5.386, 6.443, 15.612], [4.82, 8.921, 18.589], [10.507, 6.945, 12.716], [0.891, 1.405, 16.592], [7.836, 5.502, 15.18], [6.686, 7.06, 13.964], [10.401, 1.477, 18.639], [6.34, 1.826, 16.794], [7.858, 3.712, 17.161]]}, "notes_on_the_results": {"known_limit": "Where our DFT code holds a lanthanide's 4f shell in the core, it uses pslibrary's PAW files with an added f projector. That projector was set by agreement with VASP, so a repeat in VASP isn't wholly independent. "}, "run_times": ["melt and quench of 2 cells with the learned potential PET-MAD, 64 runs (162 atoms): 1,912 to 5,877 s each on 4 vCPUs (AMD EPYC, Intel Xeon).", "r²SCAN relaxation in our DFT code, 126 runs (162 atoms): 134 to 1,678 s each on 16 vCPUs (AMD EPYC, Intel Xeon).", "HSE06 single point in our DFT code, 4 runs (162 atoms): 499 to 772 s each on 16 vCPUs (AMD EPYC)."]}